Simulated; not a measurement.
{"formula": "Ba3Cr2MoO9", "space_group": "P6_3/mmc", "property": "refractive index and optical absorption", "method": {"name": "r²SCAN+U by independent particles, moved to HSE06's gap, without excitons, local fields, phonons or spin–orbit coupling", "program": "dft", "known_error": "We have no test on magnets, and in our tests on 54 other crystals with direct gaps over 1.2 eV, it missed the refractive index measured below the gap by 3% on average."}, "notes": ["In a magnet one shift for all transitions is crude, and those within an ion's own shell, which colour many such crystals, are missing. Its magnetic order, with its orbitals, has less symmetry than the given structure, and so adds to any difference between polarisations. Domains, or warmth, would average that part out.", "The onsets share the error of HSE06's gap. In our tests on 44 magnetic insulators of 3d metals, HSE06 missed the measured gap, mostly an edge of absorption, by 0.7 eV on average, and was usually too wide.", "The remaining notes are on the crystal's structure and ground state.", "In our tests on oxides, the gap in r²SCAN with a U missed measured ones by 0.5 eV on average, and was about as often too wide as too narrow.", "r²SCAN+U can choose the wrong magnetic order, or give one to a crystal that really has none."], "caution": "Some of these results are doubtful; see the notes after them.", "values": {"refractive_index_at_long_wavelengths": 2.37, "electronic_permittivity": 5.64, "refractive_index_at_589_nm": 2.6, "refractive_index_at_589_nm_by_polarisation": {"across c": 2.57, "along c": 2.66}, "birefringence_at_long_wavelengths": 0.053, "birefringence_at_589_nm": 0.099, "abbe_number": null, "onset_of_direct_absorption_at_1_per_μm_eV": 2.61, "onset_above_band_gap_eV": 0.13, "onset_of_direct_absorption_at_10_per_μm_eV": 2.77, "direct_absorption_at_589_nm_per_μm": 0, "efficiency_of_an_ideal_solar_cell_0.5_μm_thick_by_direct_absorption_percent": 9.8}, "structure": {"cell": {"a": 5.702, "c": 13.992}, "sites": [["Ba", "2b", 0, 0, 0.25], ["Ba", "4f", "1/3", "2/3", 0.1007], ["Cr", "4f", "1/3", "2/3", 0.6597], ["Mo", "2a", 0, 0, 0], ["O", "6h", 0.5162, 0.0324, 0.25], ["O", "12k", 0.1608, 0.3216, 0.5783]], "relaxed_in": "r²SCAN+U (U = 1 eV on Cr and 2.7 eV on Mo)", "starting_structure": "a calculated one from the Materials Project"}, "ground_state": {"method": "r²SCAN+U", "program": "dft", "energy_above_hull_meV_per_atom": 0, "magnetic_order": "antiferromagnetic"}, "notes_on_the_results": {"notes": ["Every transition is moved up by 0.91 eV, which makes the least direct gap 2.58 eV, as in HSE06. The band gap in HSE06 is 2.48 eV, and without phonons nothing is absorbed between the two.", "The transition across r²SCAN+U's least direct gap is weak: its Kane energy 2|p|²/m is 0.07 eV, as a mean over polarisations (0.10 across c and 0.00 along c). That is summed over the 2 transitions within about 0.03 eV of the lowest. The first transition at that point whose mean Kane energy is 1 eV or more lies 1.81 eV higher.", "The polarisations' onsets lie close together: their spread, from where one reaches 1 per μm to where all do, is 0.07 eV.", "Up to 10 eV, the mean ε₂, smoothed, has peaks of 7.8 at 3.1 eV, 6.0 at 5.5 eV, 4.1 at 8.2 eV and 4.6 at 9.2 eV.", "The mean index rises by 0.3760 from 656 to 486 nm, for an Abbe number of 4.3, which doesn't count, since the crystal absorbs at or near those wavelengths.", "Sunlight (AM1.5G) offers 6.5 mA/cm² above the band gap of 2.48 eV, of which a film 500 nm thick on a mirror, with no reflection at its front, absorbs 4.9 by direct transitions. With only the radiative loss of a perfect absorber with that gap, a film's efficiency would be 9.8%.", "The order of its spins splits polarisations that the given structure makes alike, so the spread of the onsets is unsure, and the birefringence may owe something to that order."]}, "run_times": {"this_property": ["HSE06 single point with band energies (60 atoms, 8 k-points, bands at 4 k-points, spin-polarised): 2.5 min on 32 vCPUs (Intel Xeon).", "r²SCAN+U single point with independent-particle optics, 2 runs (60 atoms, 48 k-points, spin-polarised): 3.1 min (1 k-point for the optics, 203 empty bands) and 49 min (292 empty bands) on 16 vCPUs (AMD EPYC).", "Together these used 15 vCPU-hours."]}}